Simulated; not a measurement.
{"formula": "La4Zn3In", "space_group": "R-3m", "property": "Bader charges", "method": {"name": "r²SCAN, with Bader's analysis of the density", "program": "our DFT code", "known_error": "In our tests on over 100 crystals, our DFT code's and VASP's mean charges of an element differed by 0.01 e in the median, and by about 0.3 e at most, in perchlorates, where our DFT code's match a calculation with all the electrons."}, "notes": ["Sites are numbered by element in the order of the structure's list, and are given only where an element's atoms differ by 0.05 e or more.", "A Bader charge is not an oxidation state: in a salt it's usually smaller, and in an alloy it also counts how the atoms share the space.", "Our own script averages the atoms' charges, and gives any maximum of the density on a bond between two like atoms of a non-metal or metalloid to those atoms.", "Electrons between the atoms, as in an electride, count as an atom's unless the density has a maximum there."], "structure": {"cell": {"a": 5.375, "c": 26.54}, "sites": [["La", "6c", 0, 0, 0.1199], ["La", "6c", 0, 0, 0.369], ["Zn", "3a", 0, 0, 0], ["Zn", "6c", 0, 0, 0.2478], ["In", "3b", 0, 0, 0.5]], "relaxed_in": "r²SCAN", "starting_structure": "a calculated one from the Alexandria database"}, "values": {"mean_charges_e": {"La": 1.13, "Zn": -1.08, "In": -1.29}, "charges_of_unlike_sites_e": {"La1": 1.16, "La2": 1.1, "Zn1": -1.22, "Zn2": -1.01}, "mean_basin_volumes_Å3": {"La": 26.0, "Zn": 27.4, "In": 35.0}}, "ground_state": {"method": "r²SCAN", "program": "our DFT code", "energy_above_hull_meV_per_atom": 21, "magnetic_order": "none"}, "run_times": {"this_property": ["Our DFT code, r²SCAN single point with Bader charges (8 atoms, 500 k-points): 24 s on 4 vCPUs (AMD EPYC)."]}}